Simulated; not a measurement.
{"formula": "Ni5AlAs2", "space_group": "Immm", "property": "Bader charges", "method": {"name": "r²SCAN, with Bader's analysis of the density", "program": "our DFT code", "known_error": "In our tests on over 100 crystals, our DFT code's and VASP's mean charges of an element differed by 0.01 e in the median, and by about 0.3 e at most, in perchlorates, where our DFT code's match a calculation with all the electrons."}, "notes": ["Sites are numbered by element in the order of the structure's list, and are given only where an element's atoms differ by 0.05 e or more.", "A Bader charge is not an oxidation state: in a salt it's usually smaller, and in an alloy it also counts how the atoms share the space.", "Our own script averages the atoms' charges, and gives any maximum of the density on a bond between two like atoms of a non-metal or metalloid to those atoms.", "Electrons between the atoms, as in an electride, count as an atom's unless the density has a maximum there."], "structure": {"cell": {"a": 3.622, "b": 5.01, "c": 11.085}, "sites": [["Ni", "2a", 0, 0, 0], ["Ni", "8l", 0, 0.2507, 0.3848], ["Al", "2d", 0.5, 0, 0.5], ["As", "4i", 0, 0, 0.2084]], "relaxed_in": "r²SCAN", "starting_structure": "a calculated one from the Alexandria database"}, "values": {"mean_charges_e": {"Ni": -0.29, "Al": 1.75, "As": -0.14}, "charges_of_unlike_sites_e": {"Ni1": -0.35, "Ni2": -0.28}, "mean_basin_volumes_Å3": {"Ni": 12.3, "Al": 7.1, "As": 15.9}}, "ground_state": {"method": "r²SCAN", "program": "our DFT code", "energy_above_hull_meV_per_atom": 67, "magnetic_order": "none"}, "run_times": {"this_property": ["Our DFT code, r²SCAN single point with Bader charges (8 atoms, 960 k-points): 45 s on 4 vCPUs (AMD EPYC)."]}}